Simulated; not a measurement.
{"film": "phosphosilicate glass with one P to eight Si", "gas": "H₂", "method": "Plane-wave PAW DFT in VASP 6.6.1, at Γ, in fixed periodic cells with one neutral molecule or atom of the gas. The learned potential PET-MAD-S 1.6, with D3, proposed the sites and paths, and chose the optimiser's steps. Any structure here was then relaxed on r²SCAN+rVV10's own forces, with a cutoff of 400 eV and VASP's standard PAW datasets for most non-metals. Those settings also gave the vibrations, and leave multiple bonds such as N₂'s about 1% too long. Energies are single points at those structures, with more accurate datasets and a cutoff of 600 eV, in r²SCAN+rVV10, rev-vdW-DF2, PBE0-D3(BJ) and r²SCAN. The last lacks long-range dispersion, and any of them may prefer another site or path than the first's. Spin is assumed to be absent. Energies have no zero-point or thermal term, unless they say so.", "cells": "The film is modelled by 5 periodic cells, with no surface, which were chosen from 12 for a low energy and a wide gap. Each was built from chosen groups, with no dangling bond, by Wooten, Winer and Weaire's bond switching on our own rough springs, at a chosen 2.2 g/cm³, so its chemistry is assumed, and a deposited film has more defects. The learned potential PET-MAD-S 1.6 then relaxed each, with or without a brief anneal, and kept whichever of 50 or more local disturbances lowered it, and r²SCAN+rVV10 relaxed it to zero stress. This case tried 5 of them, with their atoms relaxed again in VASP.", "check_against_measurements": "This case has no verdict of its own. r²SCAN+rVV10's medians, with zero-point energy, were compared with measurements by marks that were set beforehand. Plain, melt-quenched amorphous SiO₂ passes, against silica glass. For He, Ne, H₂, O₂, Ar and N₂ the barriers to diffusion are off by 0.11 eV (14%) on average, and the permeabilities, at 200 to 1,000 °C, by a factor of 5. With Kr too, the permeabilities' activation energies are off by 0.16 eV (19%). Ar's barriers are too high, and O₂'s and N₂'s too low. SiO₂ of ordinary density that was built by bond switching is too open: its permeabilities are about 30 times too high, and their activation energies just miss their mark of 25%. A looser set of four barriers to diffusion, whose real films may differ from these cells, is off by 44%, and misses its mark of 35%. He's in amorphous ZrSiO₄ is within 1%, and water's is too low by under 10% in SiO₂ and by about a quarter in porous SiCOH, but H₂'s in hydrogenated carbon is six times too high. Against membranes that probably have pores or defects, with no mark, the activation energies of He and H₂ in SiC:H are six to eight times too high, and in the most methylated SiCOH, He's is about 20% too high and CO₂'s a third of the measured one. So a deposited film may pass a gas far more easily than these cells do.", "known_errors": "These are of the barrier to permeation in r²SCAN+rVV10, with percentages of the values' mean size. A case's cells scatter by 0.42 eV (37%) on average, as a standard deviation, so a median of five is itself rough. In cells of 22 films, nearly all of light elements, eight k-points or single points in a second code (our DFT code) each moved it by under 0.01 eV (under 1%) on average. Relaxing at the final settings moved it by 0.02 eV (1%), mostly through one cell that fell by a fifth. In the learned potential, eight copies of the cell with one molecule lowered it by 0.04 eV (3%) on average, and by up to 0.12 eV, in the 20 that converged. A harder search from another seed gave the same value, to 0.03 eV, in 24 of 28 cells, a lower one in two, a higher one in one, and no path in one. ", "film_alone": {"atoms_in_a_cell": {"Si": 32, "P": 4, "O": 74}, "density_g_per_cm3": 2.31, "median_gap_at_Γ_eV": {"r²SCAN+rVV10": 5.77, "rev-vdW-DF2": 5.05, "PBE0-D3(BJ)": 7.79, "r²SCAN": 5.9}}, "definitions": "A cell's path is the lowest that was found on which the gas can go on without end, in any one direction, through the periodic film. A window is a narrow place between two voids, and a top is a maximum of the energy along a path. The barrier to permeation is the highest top's energy minus the free gas's, and is negative where the whole path lies below that. The barrier to diffusion is that top's energy minus the cell's lowest site's, for a gas that has come to equilibrium among the sites. The gas has to stay whole, with no new covalent bond, though it may bind to a metal's ion, and H₂O, NH₃, HF and H₂ to any cation. Nothing here includes pinholes, cracks, grain boundaries, pores wider than a cell or transport after a reaction, any of which can carry far more in a real film. The potential searched the windows, dropping any hop in which the gas reacts, and it alone shows that a path joins up. DFT converged those of its tops that could be the highest, and their rivals, and then relaxed to both sides of the highest. A ring is a loop of the film's bonds at that top. The gas is followed in straight lines from the top to the minima on both sides, and may cross the smallest ring well before or after the top, which counts only if that ring is still whole. A larger ring is also named if one was found around the gas at the top. A top's lowest vibration is taken for the one along the path, and is left out. The gas's vibrations are harmonic, with the film held. One whose force constant is negative or under 0.05 eV/Å² is listed as soft, and is raised to that wherever it's used. The film's strain energy is that of its atoms as they stand, with the gas taken away, minus the relaxed film's. Two of the film's atoms count as bonded up to 0.33 Å beyond their covalent radii's sum, but not a metal to a metal, Si or Ge, nor two cations that only share an edge. A bond is listed as broken or made only if their distance also changes by more than 0.5 Å.", "cells_with_a_value": 5, "median_barrier_to_permeation_eV": {"r²SCAN+rVV10": 0.35, "rev-vdW-DF2": 0.4, "PBE0-D3(BJ)": 0.33, "r²SCAN": 0.44}, "methods_with_dispersion_agree_on_that": {"on_the_sign": true, "spread_eV": 0.07, "as_a_percent_of_r²SCAN+rVV10's": 20}, "median_barrier_to_diffusion_eV": {"r²SCAN+rVV10": 0.48, "rev-vdW-DF2": 0.54, "PBE0-D3(BJ)": 0.48, "r²SCAN": 0.48}, "r²SCAN+rVV10's_medians_with_the_gas's_zero-point_energy_eV": {"permeation": 0.48, "diffusion": 0.54}, "rough_permeability": {"about": "By transition-state theory at each cell's highest top alone: (kT/h) × (q_top/q_gas) × exp(−E/kT) × L²/(3V) ÷ RT. E is the barrier to permeation with no zero-point energy, L the path's repeat and V the cell's volume. q_top is the partition function of the gas's vibrations there, less the lowest, and q_gas the free ideal gas's in a unit volume, both from the bottoms of their wells. Every method takes r²SCAN+rVV10's vibrations. For a dilute gas, the flux through a film is this times the difference in pressure, divided by the thickness. It leaves out other paths and tops, tunnelling, the film's own motion and any change in the film on heating. It's therefore uncertain by a power of ten at best, and by many where the barrier is high, the film is cold or the cells differ.", "median_log10_of_mol_per_m_s_Pa": {"25 °C": {"r²SCAN+rVV10": -20.7, "rev-vdW-DF2": -21.5, "PBE0-D3(BJ)": -20.3, "r²SCAN": -22.2}, "200 °C": {"r²SCAN+rVV10": -17.9, "rev-vdW-DF2": -18.4, "PBE0-D3(BJ)": -17.7, "r²SCAN": -18.9}, "400 °C": {"r²SCAN+rVV10": -16.5, "rev-vdW-DF2": -16.8, "PBE0-D3(BJ)": -16.3, "r²SCAN": -17.1}, "900 °C": {"r²SCAN+rVV10": -14.9, "rev-vdW-DF2": -15.1, "PBE0-D3(BJ)": -14.8, "r²SCAN": -15.3}}, "r²SCAN+rVV10's_in_each_cell": {"25 °C": [-22.8, -20.7, -22.3, -18.8, -19.2], "200 °C": [-19.2, -17.9, -19.0, -16.7, -17.0], "400 °C": [-17.3, -16.5, -17.4, -15.6, -15.8], "900 °C": [-15.3, -14.9, -15.5, -14.4, -14.6]}}, "by_cell": {"cell 1": {"search": "The potential tried 74 windows and relaxed 33 hops among 32 sites, in 23,895 force calls. The path repeats after 12.1 Å. DFT was run at 2 of its 5 tops, and at 5 of rival paths.", "highest_top": {"energy_above_the_free_gas_eV": {"r²SCAN+rVV10": 0.5, "rev-vdW-DF2": 0.5, "PBE0-D3(BJ)": 0.5, "r²SCAN": 0.6}, "r²SCAN+rVV10": {"it_is": "a converged saddle", "zero-point_energy_above_the_free_gas's_eV": 0.11, "gas's_wavenumbers_per_cm": [260, 380, 400, 750, 4410], "gas's_bonds_Å": [0.742], "nearest_contacts_Å": "H···O 1.98, H···O 2.10, H···O 2.59, H···O 2.60, H···Si 2.65, H···P 2.82", "gas's_Bader_charge": -0.01, "from_its_centre_to_the_untouched_film's_nearest_atom_Å": 1.42, "film's_largest_move_Å": "O 0.92", "film's_strain_energy_eV": 0.31, "film's_bonds_changed": "none", "gas's_atoms_from_its_centre_Å": "H -0.31 0.12 0.16; H 0.31 -0.12 -0.16", "film's_atoms_within_4_Å_of_that_centre": "O 1.35 -0.07 -1.85; O -2.12 0.28 1.22; O 0.11 0.15 2.72; O 1.93 -1.28 1.48; Si -1.33 0.83 2.51; P 0.96 1.10 -2.62; O 0.22 2.30 -1.93; Si 1.66 -0.25 2.67; O 0.45 3.23 0.42; Si -2.96 -1.09 0.92; O -2.01 -2.28 1.43; O -1.02 2.41 2.23; O -3.40 -1.27 -0.64; O 2.63 1.04 2.37; O -0.06 0.79 -3.75; Si 3.13 -2.15 0.84; Si 0.55 3.69 -1.14; P 0.02 3.50 1.89"}}, "barrier_to_diffusion_eV": {"r²SCAN+rVV10": 0.63, "rev-vdW-DF2": 0.62, "PBE0-D3(BJ)": 0.65, "r²SCAN": 0.64}, "the_step_across_that_top_in_r²SCAN+rVV10": {"gas's_move_Å": 3.9, "film's_largest_move_Å": 0.7, "smallest_ring_found_that_the_gas_passes_through": "Si₆P₂O₈", "larger_ring_found_around_the_gas_at_the_top": "Si₉P₂O₁₁", "top_above_the_minima_on_its_two_sides,_at_the_relaxations'_settings_eV": [0.35, 0.53]}}, "cell 2": {"search": "The potential tried 73 windows and relaxed 36 hops among 37 sites, in 20,927 force calls. The path repeats after 11.4 Å. DFT was run at 2 of its 6 tops, and at 1 of rival paths.", "highest_top": {"energy_above_the_free_gas_eV": {"r²SCAN+rVV10": 0.35, "rev-vdW-DF2": 0.4, "PBE0-D3(BJ)": 0.33, "r²SCAN": 0.44}, "r²SCAN+rVV10": {"it_is": "a converged saddle", "zero-point_energy_above_the_free_gas's_eV": 0.12, "gas's_wavenumbers_per_cm": [330, 360, 550, 700, 4410], "gas's_bonds_Å": [0.741], "nearest_contacts_Å": "H···O 2.18, H···O 2.20, H···O 2.43, H···O 2.65, H···O 2.81, H···Si 2.81", "gas's_Bader_charge": 0.0, "from_its_centre_to_the_untouched_film's_nearest_atom_Å": 2.16, "film's_largest_move_Å": "O 0.33", "film's_strain_energy_eV": 0.18, "film's_bonds_changed": "none", "gas's_atoms_from_its_centre_Å": "H 0.36 -0.05 0.05; H -0.36 0.05 -0.05", "film's_atoms_within_4_Å_of_that_centre": "O -1.69 -0.11 1.67; O 0.87 0.92 -2.12; O 2.22 -1.08 0.61; Si -0.84 -1.30 2.38; O -1.59 1.79 -1.63; O -0.32 -2.52 1.45; Si -0.63 1.07 -2.71; O 1.74 -1.64 -1.82; P 2.32 -2.09 -0.44; O 0.48 -0.71 3.04; Si 1.95 -0.18 -2.54; O -1.24 -0.37 -3.11; Si -2.55 1.11 2.33; O -2.40 2.46 1.49; O 1.54 -3.42 -0.13; Si 0.87 -3.60 1.39"}}, "barrier_to_diffusion_eV": {"r²SCAN+rVV10": 0.48, "rev-vdW-DF2": 0.54, "PBE0-D3(BJ)": 0.48, "r²SCAN": 0.48}, "the_step_across_that_top_in_r²SCAN+rVV10": {"gas's_move_Å": 7.5, "film's_largest_move_Å": 0.1, "smallest_ring_found_that_the_gas_passes_through": "Si₇PO₈", "top_above_the_minima_on_its_two_sides,_at_the_relaxations'_settings_eV": [0.41, 0.46]}}, "cell 3": {"search": "The potential tried 74 windows and relaxed 47 hops among 37 sites, in 30,891 force calls. The path repeats after 11.5 Å. DFT was run at 1 of its 5 tops, and at 9 of rival paths.", "highest_top": {"energy_above_the_free_gas_eV": {"r²SCAN+rVV10": 0.42, "rev-vdW-DF2": 0.5, "PBE0-D3(BJ)": 0.4, "r²SCAN": 0.52}, "r²SCAN+rVV10": {"it_is": "a converged saddle", "zero-point_energy_above_the_free_gas's_eV": 0.15, "gas's_wavenumbers_per_cm": [420, 550, 580, 750, 4470], "gas's_bonds_Å": [0.738], "nearest_contacts_Å": "H···O 2.25, H···O 2.40, H···O 2.42, H···O 2.47, H···O 2.54, H···O 2.59", "gas's_Bader_charge": 0.0, "from_its_centre_to_the_untouched_film's_nearest_atom_Å": 2.15, "film's_largest_move_Å": "O 0.25", "film's_strain_energy_eV": 0.11, "film's_bonds_changed": "none", "gas's_atoms_from_its_centre_Å": "H -0.32 0.16 0.06; H 0.32 -0.16 -0.06", "film's_atoms_within_4_Å_of_that_centre": "O 1.72 1.55 -0.52; O -0.85 -2.22 0.36; O -0.60 -0.52 2.42; O 0.52 1.79 1.81; O -1.26 -1.07 -2.01; O -1.19 1.60 -1.68; Si -0.71 0.33 -2.58; O 0.89 0.26 -2.66; Si 1.29 2.55 0.65; Si -1.10 -2.45 -1.20; Si -1.04 -1.99 1.94; Si 0.35 0.67 2.95; Si 2.00 1.26 -2.07; O 2.72 -1.96 -0.67; O 0.34 3.70 0.02; O 2.26 -2.38 1.78; O 0.13 -3.31 -1.82; O 1.76 0.07 3.43; O -3.83 -0.55 0.63"}}, "barrier_to_diffusion_eV": {"r²SCAN+rVV10": 0.57, "rev-vdW-DF2": 0.63, "PBE0-D3(BJ)": 0.56, "r²SCAN": 0.57}, "the_step_across_that_top_in_r²SCAN+rVV10": {"gas's_move_Å": 4.4, "film's_largest_move_Å": 1.0, "smallest_ring_found_that_the_gas_passes_through": "Si₆O₆", "top_above_the_minima_on_its_two_sides,_at_the_relaxations'_settings_eV": [0.39, 0.28]}}, "cell 4": {"search": "The potential tried 71 windows and relaxed 15 hops among 29 sites, in 12,088 force calls. The path repeats after 11.9 Å. DFT was run at 1 of its 4 tops, and at 0 of rival paths.", "highest_top": {"energy_above_the_free_gas_eV": {"r²SCAN+rVV10": 0.24, "rev-vdW-DF2": 0.33, "PBE0-D3(BJ)": 0.21, "r²SCAN": 0.33}, "r²SCAN+rVV10": {"it_is": "a converged saddle", "zero-point_energy_above_the_free_gas's_eV": 0.12, "gas's_wavenumbers_per_cm": [310, 340, 640, 720, 4390], "gas's_bonds_Å": [0.743], "nearest_contacts_Å": "H···O 2.35, H···O 2.37, H···O 2.40, H···O 2.40, H···O 2.45, H···Si 2.69", "gas's_Bader_charge": 0.0, "from_its_centre_to_the_untouched_film's_nearest_atom_Å": 2.13, "film's_largest_move_Å": "O 0.35", "film's_strain_energy_eV": 0.14, "film's_bonds_changed": "none", "gas's_atoms_from_its_centre_Å": "H -0.21 -0.29 0.08; H 0.21 0.29 -0.08", "film's_atoms_within_4_Å_of_that_centre": "O 1.56 0.34 1.86; O -1.37 -0.68 -1.92; O -0.36 1.73 -1.92; Si -1.73 0.89 -1.85; O -0.37 -1.59 2.15; O 1.76 2.12 0.06; Si 1.17 -1.13 2.43; O -2.64 1.18 -0.56; P 2.36 1.50 1.23; O 2.13 -2.18 1.65; Si -2.35 -1.93 -1.92; O 0.38 -3.71 0.39; O -1.82 -3.12 -1.00; O -3.47 -0.30 1.47; Si -3.64 1.12 0.70"}}, "barrier_to_diffusion_eV": {"r²SCAN+rVV10": 0.38, "rev-vdW-DF2": 0.44, "PBE0-D3(BJ)": 0.35, "r²SCAN": 0.37}, "the_step_across_that_top_in_r²SCAN+rVV10": {"gas's_move_Å": 3.8, "film's_largest_move_Å": 0.1, "smallest_ring_found_that_the_gas_passes_through": "Si₉PO₁₀", "top_above_the_minima_on_its_two_sides,_at_the_relaxations'_settings_eV": [0.22, 0.39]}}, "cell 5": {"search": "The potential tried 73 windows and relaxed 35 hops among 35 sites, in 23,186 force calls. The path repeats after 11.6 Å. DFT was run at 2 of its 4 tops, and at 0 of rival paths.", "highest_top": {"energy_above_the_free_gas_eV": {"r²SCAN+rVV10": 0.25, "rev-vdW-DF2": 0.33, "PBE0-D3(BJ)": 0.24, "r²SCAN": 0.35}, "r²SCAN+rVV10": {"it_is": "a converged saddle", "zero-point_energy_above_the_free_gas's_eV": 0.13, "gas's_wavenumbers_per_cm": [320, 450, 600, 680, 4420], "gas's_bonds_Å": [0.741], "nearest_contacts_Å": "H···O 2.24, H···O 2.32, H···O 2.32, H···O 2.45, H···O 2.47, H···O 2.47", "gas's_Bader_charge": 0.0, "from_its_centre_to_the_untouched_film's_nearest_atom_Å": 2.29, "film's_largest_move_Å": "O 0.25", "film's_strain_energy_eV": 0.09, "film's_bonds_changed": "none", "gas's_atoms_from_its_centre_Å": "H -0.05 -0.15 0.33; H 0.05 0.15 -0.33", "film's_atoms_within_4_Å_of_that_centre": "O 0.19 -2.41 -0.60; O 1.87 -0.54 -1.61; O -0.81 1.15 2.10; O -0.41 1.14 -2.28; O -0.63 2.52 -0.22; Si 1.72 -1.98 -0.89; O -0.19 -1.43 2.44; Si -0.84 2.58 1.38; P -1.07 2.29 -1.69; Si -0.30 0.02 3.14; O 2.57 -1.86 0.47; Si -1.08 -3.21 -1.19; O -2.40 -2.30 -1.44; O -2.65 2.25 -1.58; O 1.18 0.39 3.63; Si 3.17 0.16 -2.26"}}, "barrier_to_diffusion_eV": {"r²SCAN+rVV10": 0.39, "rev-vdW-DF2": 0.5, "PBE0-D3(BJ)": 0.4, "r²SCAN": 0.4}, "the_step_across_that_top_in_r²SCAN+rVV10": {"gas's_move_Å": 5.3, "film's_largest_move_Å": 0.4, "smallest_ring_found_that_the_gas_passes_through": "Si₇P₂O₉", "larger_ring_found_around_the_gas_at_the_top": "Si₉PO₁₀", "top_above_the_minima_on_its_two_sides,_at_the_relaxations'_settings_eV": [0.37, 0.39]}}}, "run_times": ["r²SCAN+rVV10 relaxation and vibrations of the free gas, in VASP (2 atoms): 198 s on 16 vCPUs (AMD EPYC).", "single points in r²SCAN+rVV10, then rev-vdW-DF2, then r²SCAN, then PBE0-D3(BJ), in VASP, 16 runs (2 to 112 atoms): 162 to 1,659 s each on 16 vCPUs (AMD EPYC, Intel Xeon).", "r²SCAN+rVV10 relaxation of the film alone, in VASP, 7 runs (110 atoms): 235 to 413 s each on 16 vCPUs (AMD EPYC, Intel Xeon).", "the search for sites and paths with the learned potential PET-MAD-S 1.6, 5 runs (112 atoms): 1,402 to 6,647 s each on 16 vCPUs (AMD EPYC, Intel Xeon).", "r²SCAN+rVV10 relaxation of the gas at a site, in VASP, 20 runs (112 atoms): 133 to 763 s each on 16 vCPUs (AMD EPYC, Intel Xeon).", "r²SCAN+rVV10 search for the saddle at a top, in VASP, 23 runs (112 atoms): 267 to 1,376 s each on 16 vCPUs (AMD EPYC, Intel Xeon).", "r²SCAN+rVV10 relaxations from both sides of the highest top, in VASP, 5 runs (112 atoms): 1,105 to 2,167 s each on 16 vCPUs (AMD EPYC, Intel Xeon).", "single points in r²SCAN+rVV10, in VASP, 10 runs (110 atoms): 201 to 392 s each on 16 vCPUs (AMD EPYC, Intel Xeon).", "r²SCAN+rVV10 vibrations of the gas in the held film, in VASP, 10 runs (112 atoms): 468 to 757 s each on 16 vCPUs (AMD EPYC, Intel Xeon)."]}